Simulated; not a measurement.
{"formula": "TlClO3", "space_group": "R3m", "property": "Seebeck coefficient against doping and temperature", "of": {"carriers": "holes"}, "method": {"name": "Boltzmann equation at a constant relaxation time, on r²SCAN's bands with spin–orbit coupling", "program": "The DFT code and BoltzTraP2 26.3.1", "known_error": "In our only tests with gaps over 1 eV in r²SCAN, on three oxides and TiCoSb, whose gaps reach 2.2 eV, it fell short of all 14 measured coefficients, typically by a third."}, "notes": ["BoltzTraP2 interpolated the bands from 306 k-points that symmetry leaves distinct, and misses further points near the edges by about 1 meV.", "Each mass is that of one parabolic band with as many holes and the same conductivity or Seebeck coefficient.", "The values without an axis are for grains of all orientations side by side.", "While one sign of carrier conducts, the coefficient depends on how the relaxation time changes with energy, and not on its length. The second set of values has scattering in proportion to the density of states, which in doped crystals missed measurements by more, nearly always falling short, and sometimes had the wrong sign.", "Doping only moves the Fermi level in the static crystal's bands, which is crude at 10²¹ per cm³. Phonon drag and polarons are left out, and whether the crystal can be so doped or so heated isn't calculated.", "The remaining notes are on the crystal's structure and ground state.", "The gap in r²SCAN is typically 20 to 30% too narrow, by our tests.", "With spin–orbit coupling a gap in r²SCAN is usually too narrow, so it needn't be nearer the real one than the gap without."], "caution": "Some of these results are doubtful; see the notes after them.", "structure": {"cell": {"a": 6.049, "c": 8.096}, "sites": [["Tl", "3a", 0, 0, 0], ["Cl", "3a", 0, 0, 0.4765], ["O", "9b", 0.1321, 0.8679, 0.4059]], "relaxed_in": "r²SCAN", "starting_structure": "a calculated one from the Materials Project"}, "values": {"net_doping_per_cm3": [1e+18, 1e+19, 1e+20, 1e+21], "seebeck_coefficient_microvolt_per_K": {"300 K": [776, 578, 382, 196], "600 K": [844, 645, 447, 249], "900 K": [865, 666, 468, 268]}, "seebeck_coefficient_with_scattering_by_density_of_states_microvolt_per_K": {"300 K": [700, 502, 306, 135], "600 K": [811, 613, 415, 226], "900 K": [859, 661, 463, 268]}, "seebeck_coefficient_by_axis_microvolt_per_K": {"a": {"300 K": [799, 601, 404, 215], "600 K": [855, 656, 458, 259], "900 K": [870, 672, 474, 273]}, "c": {"300 K": [760, 562, 366, 182], "600 K": [834, 636, 437, 240], "900 K": [859, 661, 462, 263]}}, "conductivity_over_relaxation_time_1e18_per_ohm_m_s": {"300 K": [0.007, 0.07, 0.69, 6.6], "600 K": [0.0056, 0.056, 0.56, 5.4], "900 K": [0.0046, 0.046, 0.46, 4.4]}, "conductivity_over_relaxation_time_by_axis_1e18_per_ohm_m_s": {"a": {"300 K": [0.0043, 0.043, 0.43, 4.4], "600 K": [0.004, 0.04, 0.4, 3.9], "900 K": [0.0034, 0.034, 0.34, 3.3]}, "c": {"300 K": [0.012, 0.12, 1.2, 11], "600 K": [0.0088, 0.088, 0.88, 8.4], "900 K": [0.007, 0.07, 0.7, 6.7]}}, "fermi_level_below_the_valence_band_top_eV": {"300 K": [-0.17, -0.11, -0.05, 0.02], "600 K": [-0.39, -0.27, -0.15, -0.03], "900 K": [-0.64, -0.46, -0.28, -0.09]}, "conductivity_mass_in_electron_masses": {"300 K": [4.0, 4.0, 4.1, 4.2], "600 K": [5.0, 5.0, 5.1, 5.2], "900 K": [6.1, 6.1, 6.2, 6.3]}, "seebeck_mass_in_electron_masses": {"300 K": [8.9, 9.0, 9.0, 9.3], "600 K": [7.5, 7.5, 7.5, 7.3], "900 K": [5.9, 5.9, 5.9, 5.7]}, "highest_power_factor_over_relaxation_time_1e10_W_per_m_K2_s": {"300 K": 26, "600 K": 34, "900 K": 32}, "doping_at_that_power_factor_per_cm3": {"300 K": 1e+21, "600 K": 1e+21, "900 K": 1e+21}, "seebeck_coefficient_at_that_power_factor_microvolt_per_K": {"300 K": 196, "600 K": 249, "900 K": 268}, "gap_of_these_bands_eV": 4.59}, "ground_state": {"method": "r²SCAN", "program": "dft", "energy_above_hull_meV_per_atom": 174, "magnetic_order": "none"}, "notes_on_the_results": {"notes": ["The bands have a gap of 4.59 eV, against a gap of 4.86 eV without spin–orbit coupling.", "Within 0.3 eV of their top, the valence bands have maxima at a point near k = (0, 0.01, 0.99) (2 valleys) and at the zone-boundary point k = (0.5, 0, 0.5) (3 valleys, 0.05 eV lower). Here k is in the reciprocal axes of the conventional cell. Valleys with a barrier of under 15 meV between them count as one.", "The highest power factor is sought among the dopings of 10¹⁷ to 10²¹ per cm³ that give the coefficient the carriers' own sign, and leave the Fermi level within 0.5 eV of the gap. At 300, 600 and 900 K it is still rising at one of those limits."]}, "run_times": {"this_property": ["r²SCAN+SOC single point with band energies (5 atoms, 108 k-points, bands at 58 k-points): 19 s on 4 vCPUs (Intel Xeon).", "r²SCAN+SOC single point with band energies, 2 runs (5 atoms, 108 k-points): 8 s (bands at 181 k-points) and 10 s (bands at 103 k-points) on 16 vCPUs (Intel Xeon).", "BoltzTraP2, band interpolation and Boltzmann transport (5 atoms, 12 bands, 306 irreducible k-points): 10 s on 4 vCPUs (Intel Xeon).", "BoltzTraP2, band interpolation and search for valleys (5 atoms, 12 bands, 306 irreducible k-points): 3 s on 4 vCPUs (Intel Xeon).", "Together these used 6.9 vCPU-minutes."]}}